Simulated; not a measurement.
{"series": "Wet etching of MoO₂(OH)–OMoO₂OH, with 2 further water molecules", "what_changes": "the etchant", "about": "These values are gathered from the members' own records, and the series may have further members that aren't given here. A pair of members is compared in the methods that have both. The methods disagree on it if two put it in opposite orders, each by more than any stated margin, and it's otherwise too close to tell if one is within that margin. Signs are counted likewise. A percentage is null where the mean size is within the margin. Agreement between methods doesn't show that they're right.", "quantities": [{"quantity": "the free-energy barrier at 25 °C, in kJ/mol, as the largest rise from the separate reactants, their complex or an intermediate", "methods_and_checks": ["Each cluster is a free molecule, whose name gives the bond that breaks after a dash, or as atoms 1 and 2 of its SMILES, and one step's rate isn't a film's etch rate. The functionals' values are def2-TZVPD single points by PySCF 2.15.1, in SMD water unless another continuum is named, on B3LYP-D4's structures, which a learned potential proposed, and with B3LYP-D4's vibrations. Any CCSD(T) is Psi4 1.11's DLPNO, with MP2's correction to the basis limit and ωB97M-V's solvation. The separate reactants are the cluster alone, and the etchant with its waters, each at 1 mol/L but for water, which is pure. Every method's barrier is along the path whose top is the lowest found by ωB97M-V, though it may start from a minimum beside that path, and every method's highest free energy is on that same path, which needn't be the lowest by the other methods. These calculations missed their check against measurements. ωB97M-V's barriers are 13 kJ/mol (17%) off on average for molecules in water, and order 49 of 53 clearly different pairs rightly, but its differences are about as far off as the measured ones are large. Against films' etch rates it's 27 kJ/mol (30%) off for Si, Ge and their compounds, and 44 (54%) too low for metals' oxides. It orders only 24 of 35 clear pairs of films rightly, and wrongly makes nitride faster than silica in dilute HF, and Ge slower than Si in H₂O₂.", "A metal starts with at most four neighbours here, fewer than it has in many solids, and so may react far more easily than its film. Its levels include its uptake of water, which is taken to be fast, so they aren't like for like with a nonmetal's. It can take up only the case's own few waters, which it shares with any second metal, so it may still have too few.", {"for": ["OH⁻", "H₃O⁺ (hydrolysis)"], "about": "Water's own path also runs in such a bath, so a barrier above water's doesn't mean that this etchant slows the step."}], "members": [{"member": "water", "note": "Hydrolysis.", "ωB97M-V": 37.9, "PBE0-D3(BJ)": 39.5, "r²SCAN-D4": 33.9, "LC-ωPBE-D3(BJ)": 41.4, "ωB97M-V in C-PCM": 39.5}, {"member": "OH⁻", "note": "Hydrolysis.", "ωB97M-V": 25.7, "PBE0-D3(BJ)": 37.5, "r²SCAN-D4": 34.7, "LC-ωPBE-D3(BJ)": 28.7, "ωB97M-V in C-PCM": 14.8}, {"member": "H₃O⁺ (hydrolysis)", "note": "Hydrolysis.", "ωB97M-V": 47.5, "PBE0-D3(BJ)": 63.6, "r²SCAN-D4": 44.5, "LC-ωPBE-D3(BJ)": 49.7, "ωB97M-V in C-PCM": 33.1}, {"member": "HF", "note": "Binding first.", "ωB97M-V": 45.6, "PBE0-D3(BJ)": 45.9, "r²SCAN-D4": 40.8, "LC-ωPBE-D3(BJ)": 46.3, "ωB97M-V in C-PCM": 33.8}, {"member": "F⁻", "note": "Binding first.", "ωB97M-V": 46.0, "PBE0-D3(BJ)": 27.8, "r²SCAN-D4": 30.5, "LC-ωPBE-D3(BJ)": 41.8, "ωB97M-V in C-PCM": 50.6}, {"member": "HF₂⁻", "note": "Binding first.", "ωB97M-V": 28.1, "PBE0-D3(BJ)": 27.7, "r²SCAN-D4": 28.4, "LC-ωPBE-D3(BJ)": 22.9, "ωB97M-V in C-PCM": 47.8}, {"member": "H₃PO₄", "note": "Binding first. Its record lists a doubt.", "ωB97M-V": 34.6, "PBE0-D3(BJ)": 33.9, "r²SCAN-D4": 30.3, "LC-ωPBE-D3(BJ)": 31.3, "ωB97M-V in C-PCM": 56.2}], "agreement": {"margin": 4.0, "all methods": {"on_each_member's_sign": {"agree": 7, "disagree": 0}, "on_each_pair's_order": {"agree": 2, "disagree": 15, "too_close_to_tell": 4}}, "PBE0-D3(BJ) against ωB97M-V": {"on_each_member's_sign": {"agree": 7, "disagree": 0}, "on_each_pair's_order": {"agree": 10, "disagree": 3, "too_close_to_tell": 8}, "mean_difference": 1.5, "mean_absolute_difference_as_percent_of_the_mean_size": 18.5, "mean_absolute_difference_in_changes_between_members_as_percent_of_their_mean_size": 115.8}, "r²SCAN-D4 against ωB97M-V": {"on_each_member's_sign": {"agree": 7, "disagree": 0}, "on_each_pair's_order": {"agree": 9, "disagree": 2, "too_close_to_tell": 10}, "mean_difference": -3.19, "mean_absolute_difference_as_percent_of_the_mean_size": 15.4, "mean_absolute_difference_in_changes_between_members_as_percent_of_their_mean_size": 75.8}, "LC-ωPBE-D3(BJ) against ωB97M-V": {"on_each_member's_sign": {"agree": 7, "disagree": 0}, "on_each_pair's_order": {"agree": 14, "disagree": 0, "too_close_to_tell": 7}, "mean_difference": -0.471, "mean_absolute_difference_as_percent_of_the_mean_size": 8.3, "mean_absolute_difference_in_changes_between_members_as_percent_of_their_mean_size": 41.0}, "ωB97M-V in C-PCM against ωB97M-V": {"on_each_member's_sign": {"agree": 7, "disagree": 0}, "on_each_pair's_order": {"agree": 7, "disagree": 8, "too_close_to_tell": 6}, "mean_difference": 1.49, "mean_absolute_difference_as_percent_of_the_mean_size": 31.9, "mean_absolute_difference_in_changes_between_members_as_percent_of_their_mean_size": 166.2}}}, {"quantity": "the path's highest free energy above the separate reactants at 25 °C, in kJ/mol", "methods_and_checks": ["Each cluster is a free molecule, whose name gives the bond that breaks after a dash, or as atoms 1 and 2 of its SMILES, and one step's rate isn't a film's etch rate. The functionals' values are def2-TZVPD single points by PySCF 2.15.1, in SMD water unless another continuum is named, on B3LYP-D4's structures, which a learned potential proposed, and with B3LYP-D4's vibrations. Any CCSD(T) is Psi4 1.11's DLPNO, with MP2's correction to the basis limit and ωB97M-V's solvation. The separate reactants are the cluster alone, and the etchant with its waters, each at 1 mol/L but for water, which is pure. Every method's barrier is along the path whose top is the lowest found by ωB97M-V, though it may start from a minimum beside that path, and every method's highest free energy is on that same path, which needn't be the lowest by the other methods. These calculations missed their check against measurements. ωB97M-V's barriers are 13 kJ/mol (17%) off on average for molecules in water, and order 49 of 53 clearly different pairs rightly, but its differences are about as far off as the measured ones are large. Against films' etch rates it's 27 kJ/mol (30%) off for Si, Ge and their compounds, and 44 (54%) too low for metals' oxides. It orders only 24 of 35 clear pairs of films rightly, and wrongly makes nitride faster than silica in dilute HF, and Ge slower than Si in H₂O₂.", "A metal starts with at most four neighbours here, fewer than it has in many solids, and so may react far more easily than its film. Its levels include its uptake of water, which is taken to be fast, so they aren't like for like with a nonmetal's. It can take up only the case's own few waters, which it shares with any second metal, so it may still have too few.", {"for": ["OH⁻", "H₃O⁺ (hydrolysis)"], "about": "Water's own path also runs in such a bath, so a barrier above water's doesn't mean that this etchant slows the step."}], "members": [{"member": "water", "ωB97M-V": 31.1, "PBE0-D3(BJ)": 39.5, "r²SCAN-D4": 19.2, "LC-ωPBE-D3(BJ)": 38.1, "ωB97M-V in C-PCM": 12.1}, {"member": "OH⁻", "ωB97M-V": -73.1, "PBE0-D3(BJ)": -79.5, "r²SCAN-D4": -85.8, "LC-ωPBE-D3(BJ)": -69.6, "ωB97M-V in C-PCM": -109.0}, {"member": "H₃O⁺ (hydrolysis)", "ωB97M-V": 47.5, "PBE0-D3(BJ)": 63.6, "r²SCAN-D4": 44.5, "LC-ωPBE-D3(BJ)": 49.7, "ωB97M-V in C-PCM": 33.1}, {"member": "HF", "ωB97M-V": 26.9, "PBE0-D3(BJ)": 34.6, "r²SCAN-D4": 15.9, "LC-ωPBE-D3(BJ)": 31.8, "ωB97M-V in C-PCM": 12.1}, {"member": "F⁻", "ωB97M-V": -16.6, "PBE0-D3(BJ)": -28.8, "r²SCAN-D4": -41.3, "LC-ωPBE-D3(BJ)": -14.4, "ωB97M-V in C-PCM": -45.1}, {"member": "HF₂⁻", "ωB97M-V": -2.5, "PBE0-D3(BJ)": 8.8, "r²SCAN-D4": -13.9, "LC-ωPBE-D3(BJ)": 5.5, "ωB97M-V in C-PCM": -24.5}, {"member": "H₃PO₄", "ωB97M-V": 27.5, "PBE0-D3(BJ)": 33.9, "r²SCAN-D4": 17.6, "LC-ωPBE-D3(BJ)": 24.9, "ωB97M-V in C-PCM": 19.2}], "agreement": {"margin": 4.0, "all methods": {"on_each_member's_sign": {"agree": 6, "disagree": 1}, "on_each_pair's_order": {"agree": 18, "disagree": 2, "too_close_to_tell": 1}}, "PBE0-D3(BJ) against ωB97M-V": {"on_each_member's_sign": {"agree": 6, "disagree": 0, "too_close_to_tell": 1}, "on_each_pair's_order": {"agree": 19, "disagree": 0, "too_close_to_tell": 2}, "mean_difference": 4.47, "mean_absolute_difference_as_percent_of_the_mean_size": 30.4, "mean_absolute_difference_in_changes_between_members_as_percent_of_their_mean_size": 25.1}, "r²SCAN-D4 against ωB97M-V": {"on_each_member's_sign": {"agree": 6, "disagree": 0, "too_close_to_tell": 1}, "on_each_pair's_order": {"agree": 18, "disagree": 0, "too_close_to_tell": 3}, "mean_difference": -12.1, "mean_absolute_difference_as_percent_of_the_mean_size": 37.6, "mean_absolute_difference_in_changes_between_members_as_percent_of_their_mean_size": 14.7}, "LC-ωPBE-D3(BJ) against ωB97M-V": {"on_each_member's_sign": {"agree": 6, "disagree": 0, "too_close_to_tell": 1}, "on_each_pair's_order": {"agree": 19, "disagree": 0, "too_close_to_tell": 2}, "mean_difference": 3.6, "mean_absolute_difference_as_percent_of_the_mean_size": 13.5, "mean_absolute_difference_in_changes_between_members_as_percent_of_their_mean_size": 9.1}, "ωB97M-V in C-PCM against ωB97M-V": {"on_each_member's_sign": {"agree": 6, "disagree": 0, "too_close_to_tell": 1}, "on_each_pair's_order": {"agree": 18, "disagree": 0, "too_close_to_tell": 3}, "mean_difference": -20.4, "mean_absolute_difference_as_percent_of_the_mean_size": 63.5, "mean_absolute_difference_in_changes_between_members_as_percent_of_their_mean_size": 24.3}}}, {"quantity": "the free energy of the whole reaction with the neutral reagent, between separate molecules with no explicit water at 25 °C, in kJ/mol", "methods_and_checks": ["Each cluster is a free molecule, whose name gives the bond that breaks after a dash, or as atoms 1 and 2 of its SMILES, and one step's rate isn't a film's etch rate. The functionals' values are def2-TZVPD single points by PySCF 2.15.1, in SMD water unless another continuum is named, on B3LYP-D4's structures, which a learned potential proposed, and with B3LYP-D4's vibrations. Any CCSD(T) is Psi4 1.11's DLPNO, with MP2's correction to the basis limit and ωB97M-V's solvation. The separate reactants are the cluster alone, and the etchant with its waters, each at 1 mol/L but for water, which is pure.", "Against eight measured equilibria, ωB97M-V's net reactions are 28 kJ/mol (109%) too favourable for the four in which HF replaces a borate's OH, and 6 (47%) off on average for the rest.", {"for": ["HF"], "about": "Against the NBS tables (Wagman et al., J. Phys. Chem. Ref. Data 11, Suppl. 2, 1982), ωB97M-V in SMD hydrates a lone HF 14 kJ/mol (43%) too weakly, and a water 4 kJ/mol (16%) too strongly, which by itself makes the side with HF too high."}], "members": [{"member": "water", "ωB97M-V": 1.7, "PBE0-D3(BJ)": 5.8, "r²SCAN-D4": 2.4, "LC-ωPBE-D3(BJ)": 6.6, "CCSD(T)": 15.6, "ωB97M-V in C-PCM": -2.0}, {"member": "HF", "ωB97M-V": -15.1, "PBE0-D3(BJ)": -8.4, "r²SCAN-D4": -15.9, "LC-ωPBE-D3(BJ)": -12.6, "CCSD(T)": 0.5, "ωB97M-V in C-PCM": -13.3}, {"member": "H₃PO₄", "ωB97M-V": 11.1, "PBE0-D3(BJ)": 13.2, "r²SCAN-D4": 13.8, "LC-ωPBE-D3(BJ)": 11.1, "CCSD(T)": 18.6, "ωB97M-V in C-PCM": 16.7}], "agreement": {"margin": 4.0, "all methods": {"on_each_member's_sign": {"agree": 1, "disagree": 0, "too_close_to_tell": 2}, "on_each_pair's_order": {"agree": 2, "disagree": 0, "too_close_to_tell": 1}}, "PBE0-D3(BJ) against ωB97M-V": {"on_each_member's_sign": {"agree": 2, "disagree": 0, "too_close_to_tell": 1}, "on_each_pair's_order": {"agree": 3, "disagree": 0}, "mean_difference": 4.3, "mean_absolute_difference_as_percent_of_the_mean_size": 46.2, "mean_absolute_difference_in_changes_between_members_as_percent_of_their_mean_size": 17.6}, "r²SCAN-D4 against ωB97M-V": {"on_each_member's_sign": {"agree": 2, "disagree": 0, "too_close_to_tell": 1}, "on_each_pair's_order": {"agree": 3, "disagree": 0}, "mean_difference": 0.867, "mean_absolute_difference_as_percent_of_the_mean_size": 15.1, "mean_absolute_difference_in_changes_between_members_as_percent_of_their_mean_size": 13.4}, "LC-ωPBE-D3(BJ) against ωB97M-V": {"on_each_member's_sign": {"agree": 2, "disagree": 0, "too_close_to_tell": 1}, "on_each_pair's_order": {"agree": 3, "disagree": 0}, "mean_difference": 2.47, "mean_absolute_difference_as_percent_of_the_mean_size": 26.5, "mean_absolute_difference_in_changes_between_members_as_percent_of_their_mean_size": 18.7}, "CCSD(T) against ωB97M-V": {"on_each_member's_sign": {"agree": 1, "disagree": 0, "too_close_to_tell": 2}, "on_each_pair's_order": {"agree": 2, "disagree": 0, "too_close_to_tell": 1}, "mean_difference": 12.3, "mean_absolute_difference_as_percent_of_the_mean_size": 132.6, "mean_absolute_difference_in_changes_between_members_as_percent_of_their_mean_size": 30.9}, "ωB97M-V in C-PCM against ωB97M-V": {"on_each_member's_sign": {"agree": 2, "disagree": 0, "too_close_to_tell": 1}, "on_each_pair's_order": {"agree": 3, "disagree": 0}, "mean_difference": 1.23, "mean_absolute_difference_as_percent_of_the_mean_size": 39.8, "mean_absolute_difference_in_changes_between_members_as_percent_of_their_mean_size": 35.5}}}]}